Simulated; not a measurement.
{"formula": "Sr2Ca2Sb2S", "space_group": "I4/mmm", "property": "refractive index and optical absorption", "method": {"name": "r²SCAN+rVV10 by independent particles, moved to HSE06's gap, without excitons, local fields, phonons or spin–orbit coupling", "program": "dft", "known_error": "In our tests on 54 crystals with direct gaps over 1.2 eV, it missed the refractive index measured below the gap by 3% on average, while Abbe numbers were about a quarter too high, and absorption near the edge was often only half the measured."}, "notes": ["If p, d or f levels of Sb form a band edge, spin–orbit coupling mixes them, which can shrink the spread between polarisations.", "The onsets share the error of HSE06's gap. In our tests on 150 semiconductors to which it gave 1 to 4 eV, HSE06 missed the measured gap by 0.3 eV on average, and was up to about 1 eV too narrow in ionic ones.", "Coordinates of k are in the reciprocal axes of the conventional cell.", "The remaining notes are on the crystal's structure and ground state.", "Without spin–orbit coupling, a narrow gap in r²SCAN+rVV10 of a compound of Sb, Te, Hg or Tl can be too wide as well as too narrow.", "With spin–orbit coupling a gap in r²SCAN+rVV10 is usually too narrow, so it needn't be nearer the real one than the gap without."], "caution": "Some of these results are doubtful; see the notes after them.", "structure": {"cell": {"a": 5.161, "c": 17.11}, "sites": [["Sr", "4e", 0, 0, 0.1751], ["Ca", "4c", 0, 0.5, 0], ["Sb", "4e", 0, 0, 0.3691], ["S", "2a", 0, 0, 0]], "relaxed_in": "r²SCAN+rVV10", "starting_structure": "a calculated one from the Alexandria database"}, "values": {"refractive_index_at_long_wavelengths": 2.82, "electronic_permittivity": 7.96, "refractive_index_at_589_nm": 3.48, "refractive_index_at_589_nm_by_polarisation": {"across c": 3.56, "along c": 3.33}, "birefringence_at_long_wavelengths": 0.118, "birefringence_at_589_nm": 0.235, "abbe_number": null, "onset_of_direct_absorption_at_1_per_μm_eV": 1.69, "onset_above_band_gap_eV": 0.31, "onset_of_direct_absorption_at_10_per_μm_eV": 2.27, "direct_absorption_at_589_nm_per_μm": 8.2, "efficiency_of_an_ideal_solar_cell_0.5_μm_thick_by_direct_absorption_percent": 22.2}, "ground_state": {"method": "r²SCAN+rVV10", "program": "dft", "energy_above_hull_meV_per_atom": 22, "magnetic_order": "none"}, "notes_on_the_results": {"notes": ["Every transition is moved up by 0.25 eV, which makes the least direct gap 1.68 eV, as in HSE06. The band gap in HSE06 is 1.38 eV, and without phonons nothing is absorbed between the two.", "The transition across r²SCAN+rVV10's least direct gap, at the zone-boundary point k = (0, 0, 1), is allowed: its Kane energy 2|p|²/m is 3.47 eV, as a mean over polarisations (5.2 across c and 0.00 along c). That is summed over the 2 transitions within about 0.03 eV of the lowest.", "Some polarisation reaches 1 per μm at 1.68 eV, and at 2.00 eV all of them do, a spread of 0.32 eV. By axis, it is first reached at 1.68 eV across c and 2.00 eV along c.", "Up to 9 eV, the mean ε₂, smoothed, has a peak of 12 at 3.1 eV.", "Light of 589 nm lies above the direct gap, so the index there is the real part of a complex one, which we haven't tested and which can change fast with the wavelength. The mean index rises by 0.3534 from 656 to 486 nm, for an Abbe number of 7.0, which doesn't count, since the crystal absorbs at or near those wavelengths.", "Sunlight (AM1.5G) offers 33.7 mA/cm² above the band gap of 1.38 eV, of which a film 500 nm thick on a mirror, with no reflection at its front, absorbs 22.5 by direct transitions. With only the radiative loss of a perfect absorber with that gap, a film's efficiency would be 22.2%. With so indirect a gap a real film also absorbs with a phonon's help, as silicon does, and could be far more efficient.", "Spin–orbit coupling, which is left out, narrows the least direct gap by 0.19 eV, and may move the onsets by as much. The absorption at 589 nm could then be much stronger."]}, "run_times": {"this_property": ["HSE06 single point (7 atoms, 64 k-points): 14 s on 16 vCPUs (AMD EPYC).", "r²SCAN+rVV10 single point with independent-particle optics, 2 runs (7 atoms, 72 k-points): 19 s (1 k-point for the optics, 33 empty bands) and 79 s (60 empty bands) on 4 vCPUs (AMD EPYC).", "Together these used 10 vCPU-minutes."]}}